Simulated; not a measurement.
{"formula": "TiCuZnIn", "space_group": "Pmmm", "property": "Bader charges", "method": {"name": "r²SCAN, with Bader's analysis of the density", "program": "our DFT code", "known_error": "In our tests on over 100 crystals, our DFT code's and VASP's mean charges of an element differed by 0.01 e in the median, and by about 0.3 e at most, in perchlorates, where our DFT code's match a calculation with all the electrons."}, "notes": ["A Bader charge is not an oxidation state: in a salt it's usually smaller, and in an alloy it also counts how the atoms share the space.", "Our own script averages the atoms' charges, and gives any maximum of the density on a bond between two like atoms of a non-metal or metalloid to those atoms.", "Electrons between the atoms, as in an electride, count as an atom's unless the density has a maximum there."], "caution": "The crystal's structure or ground state is in some doubt; see the notes after the results.", "structure": {"cell": {"a": 4.011, "b": 3.889, "c": 4.102}, "sites": [["Ti", "1a", 0, 0, 0], ["Cu", "1g", 0, 0.5, 0.5], ["Zn", "1f", 0.5, 0.5, 0], ["In", "1d", 0.5, 0, 0.5]], "relaxed_in": "r²SCAN", "starting_structure": "a calculated one from the Alexandria database"}, "values": {"mean_charges_e": {"Ti": 1.22, "Cu": -0.55, "Zn": -0.38, "In": -0.29}, "mean_basin_volumes_Å3": {"Ti": 11.6, "Cu": 16.1, "Zn": 16.2, "In": 20.0}}, "ground_state": {"method": "r²SCAN", "program": "our DFT code", "energy_above_hull_meV_per_atom": 90, "magnetic_order": "antiferromagnetic"}, "notes_on_the_results": {"notes": ["The remaining notes are on the crystal's structure and ground state.", "Only some starts reach its moments, and DFT often gives such a metal moments that the real one lacks, so this one's may not be real."]}, "run_times": {"this_property": ["Our DFT code, r²SCAN single point with Bader charges (8 atoms, 9×9×9 k-mesh, spin-polarised): 18 s on 16 vCPUs (AMD EPYC)."]}}